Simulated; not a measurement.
{"step": "NH* → H* + N*", "face": "tetragonal MoSi₂(110)", "about": "Part of a network of reactions for the thermal atomic layer deposition of MoSi2 on itself. The slab was cut from the crystal at rev-vdW-DF2's lattice (a = 3.215, c = 7.867 Å), and is 6.8 Å thick, with its lowest 50% of atoms held and Mo and Si outermost. In rev-vdW-DF2 its surface energy is 8% above that of the lowest face that was tried, (112), at chemical potentials midway between those of the film's equilibria with its two neighbouring solids. In rev-vdW-DF2's tests of this slab with Cl, CO and an adatom, a finer k-mesh than the energies' moved an energy of adsorption by up to 0.005 eV (0.2%), a wider cell (where the site was the same) by 0.007 eV (0.3%), and more held layers by 0.04 eV (2.1%), where the percentages are of those energies' mean size. The film is taken to be this form of the crystal, though it may grow in another, or be amorphous.", "method": "Plane-wave PAW DFT in our DFT code. rev-vdW-DF2 made the structures and vibrations, from starts that learned potentials proposed, and r²SCAN+rVV10, optB88-vdW and RPBE are single points on those structures. optB88-vdW is close kin to rev-vdW-DF2, so their agreement shows little, and RPBE has no dispersion, so it binds large fragments too weakly. A star marks what is adsorbed. Each fragment is alone in its cell on a clean face, where a film that grows is crowded and rough. Energies are electronic, with no zero-point energy unless they say so. The slab is Mo28Si56, with its lowest 42 atoms held, in a cell of 1.25 nm² by 22.5 Å, with a dipole correction. Its k-mesh is 2×2 shifted for structures and 3×3 for energies, which are extrapolated from a Gaussian smearing of 0.2 eV. Each energy had a search for lower electronic states. rev-vdW-DF2's also tested for a magnet, and the other methods have spin only where it found one. Wavenumbers are with the slab held still, so by the reduced mass the stretch of a bond to one of its atoms is too low, by up to about half where that atom is much the lighter. Reactants and products are each at their lowest found, and apart, from runs that aren't among those timed here. Atoms count as bonded within 1.22 times the sum of their covalent radii plus 0.1 Å, and hollows of different stacking aren't told apart.", "search": "The learned potential PET-MAD began 18 scans and 40 guesses with the bonds half made, and refined the lowest, which it also tried at 24 other places. Another learned potential climbed from 32 copies of the lowest tops. DFT tried 2 of the lowest paths, and a lower one may exist. Moves between sites and conformers are taken to be faster than the step. One calculator jumped between all these structures, which is the likely cause of any warning on its trajectory's energy.", "known_errors": ["Against 15 barriers of small molecules on Ru, Rh, Ir and NiAl, derived from measurements (three are those of functionals that match molecular beams, one of them RPBE), the mean absolute error was 0.41 eV (46% of the mean size) in rev-vdW-DF2, 0.50 (55%) in r²SCAN+rVV10, 0.35 (39%) in optB88-vdW and 0.16 (18%) in RPBE. On average rev-vdW-DF2 put the 7 from the gas 0.56 eV (77%) too low, the 5 splittings on the surface 0.29 eV (31%) too low and the 3 recombinations 0.28 eV (22%) too high. In rev-vdW-DF2, 29 differences between them of over 0.2 eV (0.87 on average) were 58% off, and 86% had the right sign. So rev-vdW-DF2 missed our pass mark (0.2 eV and 25%, with differences under 50% off and 85% right in sign). RPBE met it. Trends between faces are barely tested. No measured case had a halogen, a precursor or a large ligand, or was on Mo or a silicide.", "A random 162 steps were searched again on PET-MAD alone, about three times as hard and from another seed. In rev-vdW-DF2 its top was over 0.1 eV lower (about 14% of a typical barrier) in 24, and that much higher in 11. Only 10 of the lower ones were converged saddles that lead to the products, and those were at most 0.5 eV lower.", "As a test of the program alone, VASP made r²SCAN+rVV10 single points on the same structures for 1099 steps of smaller fragments without spin. Its barriers differed from our DFT code's by a mean 0.004 eV (0.6% of their mean size), and by at most 0.03."], "outcome": "The top is a saddle that was converged on DFT's forces, with a negative curvature along its mode. DFT relaxations from its two sides gave the structures before and after it. Those could stop at 0.05 eV/Å, so either may be a shelf and no true minimum.", "top_above_the_reactants_eV": {"rev-vdW-DF2": 1.36, "r²SCAN+rVV10": 1.44, "optB88-vdW": 1.37, "RPBE": 1.44, "range": "0.08 eV, 6% of their mean size (0.08 eV without RPBE)"}, "reaction_energy_eV": {"rev-vdW-DF2": 0.14, "r²SCAN+rVV10": 0.12, "optB88-vdW": 0.1, "RPBE": 0.23, "range": "0.13 eV, 88% of their mean size (0.04 eV without RPBE)", "signs": "agree"}, "rates": {"about": "By transition-state theory, at kT/h over the highest in free energy of the top and the two sides, with no tunnelling, diffusion or count of equivalent paths. Where two fragments meet, a constant is per site, and is to be multiplied by both coverages. The adsorbate's atoms vibrate harmonically on a rigid slab, with imaginary modes and those under 50 cm⁻¹ raised to that, which understates the entropy of what is loosely bound.", "°C": [200, 300, 400], "forward": {"rev-vdW-DF2_zero_point_change_to_the_top_eV": -0.17, "rev-vdW-DF2_prefactor_over_the_top_at_300_°C_per_s": "6.2e+12", "log10_rate_constant_per_s": {"rev-vdW-DF2": [0.1, 2.3, 3.9], "r²SCAN+rVV10": [-0.8, 1.6, 3.3], "optB88-vdW": [0.0, 2.3, 3.9], "RPBE": [-0.8, 1.6, 3.3], "range": [0.9, 0.7, 0.6], "range_without_RPBE": [0.9, 0.7, 0.6]}}, "backward": {"rev-vdW-DF2_zero_point_change_to_the_top_eV": -0.02, "rev-vdW-DF2_prefactor_over_the_top_at_300_°C_per_s": "3.7e+12", "log10_rate_constant_per_s": {"rev-vdW-DF2": [-0.2, 2.0, 3.6], "r²SCAN+rVV10": [-1.4, 1.1, 2.8], "optB88-vdW": [-0.8, 1.5, 3.2], "RPBE": [-0.2, 2.1, 3.6], "range": [1.2, 1.0, 0.8], "range_without_RPBE": [1.2, 0.9, 0.8]}}}, "in_rev-vdW-DF2": {"apart": {"NH*": "N to 2 Mo and 2 Si", "H*": "H to 1 Mo", "N*": "N to 2 Mo and 2 Si"}, "along_the_path": {"before": {"eV_against_the_top_on_the_structures_mesh": -1.09, "parting_N1–H2_Å": 1.02, "bonded": "N to 2 Mo and 2 Si"}, "top": {"eV_against_the_top_on_the_structures_mesh": 0.0, "parting_N1–H2_Å": 1.44, "bonded": "N to 1 Mo and 2 Si; H to 1 Mo"}, "after": {"eV_against_the_top_on_the_structures_mesh": -1.07, "parting_N1–H2_Å": 3.0, "bonded": "N to 2 Mo and 2 Si; H to 1 Mo"}}, "at_the_top": {"bonds_to_the_slab_Å": {"N1–Si(s)": [1.78, 1.79], "N1–Mo(s)": [2.31], "H2–Mo(s)": [1.86]}, "bader_charge_e": -1.78, "bader_charges_e": {"N1": -1.78, "H2": -0.01}, "work_function_eV": {"clean": 4.45, "with_it": 4.58}, "d_band_centre_of_the_bonded_atoms_when_clean_eV": -0.11, "largest_move_of_a_slab_atom_Å": 0.23, "wavenumbers_cm-1": "1286i 283 476 488 687 1432", "structure_Å": "N1 0.00 0.00 0.93; H2 1.27 0.25 1.56; Si(s) -0.72 1.37 0.03; Si(s) 0.18 -1.50 -0.01; Mo(s) 1.92 0.74 -0.11"}}, "run_times": ["a search for a fragment's poses with the learned potential PET-MAD (86 atoms): 101 s on 16 vCPUs (AMD EPYC).", "a search for a step's saddles with the learned potential PET-MAD (86 atoms): 499 s on 16 vCPUs (AMD EPYC).", "rev-vdW-DF2 search for a saddle and its ends in our DFT code, with the learned potential PET-MAD choosing the steps (86 atoms): 571 s on 16 vCPUs (AMD EPYC).", "rev-vdW-DF2 relaxation of a slab in our DFT code (84 atoms): 23 s on 16 vCPUs (AMD EPYC).", "rev-vdW-DF2 single point on a slab in our DFT code, with a search for lower electronic states, 3 runs (84 to 86 atoms): 35 to 324 s each on 16 vCPUs (AMD EPYC, Intel Xeon).", "r²SCAN+rVV10 single point on a slab in our DFT code, with a search for lower electronic states, 2 runs (84 to 86 atoms): 251 to 278 s each on 16 vCPUs (Intel Xeon).", "optB88-vdW single point on a slab in our DFT code, with a search for lower electronic states, 2 runs (84 to 86 atoms): 34 to 63 s each on 16 vCPUs (AMD EPYC, Intel Xeon).", "RPBE single point on a slab in our DFT code, with a search for lower electronic states, 2 runs (84 to 86 atoms): 41 to 101 s each on 16 vCPUs (AMD EPYC, Intel Xeon).", "searches for saddles and their ends with a learned potential, and not DFT (86 atoms): 12 s on one shared H100.", "rev-vdW-DF2 force constants of an adsorbate by finite differences in our DFT code (86 atoms): 174 s on 16 vCPUs (AMD EPYC)."]}